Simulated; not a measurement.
{"formula": "CrP4O11", "space_group": "P2_1/c", "property": "magnetic ground state among collinear orders", "method": {"name": "r²SCAN+U (U = 1 eV on Cr)", "program": "dft", "known_error": "On oxides and halides with a U in our tests, it told rightly whether a magnet has a net moment or is an antiferromagnet in 158 of 184, missed measured ordered moments by 0.3 μB on average, and gave an order to 10 of 11 that really have none. Its competing phases and elements may have used any of our builds. Put on one zero, their energies agreed within 0.13 meV per atom in nine of ten, but about one magnetic run in fifty ended in another state."}, "notes": ["The moments are spins alone, and a site's is that within a sphere whose radius is about 0.4 of its atom's shortest bond.", "In our tests on oxides, the gap in r²SCAN with a U missed measured ones by 0.5 eV on average, and was about as often too wide as too narrow."], "caution": "Some of these results are doubtful; see the notes after them.", "structure": {"cell": {"a": 5.161, "b": 22.905, "c": 7.439, "beta": 106.48}, "sites": [["Cr", "4e", 0.0327, 0.1202, 0.3638], ["P", "4e", 0.3383, 0.0743, 0.8216], ["P", "4e", 0.2669, 0.6811, 0.5926], ["P", "4e", 0.421, 0.7014, 1.0018], ["P", "4e", 0.477, 0.0426, 0.2202], ["O", "4e", 0.087, 0.0834, 0.6746], ["O", "4e", 0.0113, 0.6687, 0.4533], ["O", "4e", 0.271, 0.6756, 0.1245], ["O", "4e", 0.3372, 0.0643, 0.3542], ["O", "4e", 0.2846, 0.0563, 1.0113], ["O", "4e", 0.2297, 0.699, 0.7877], ["O", "4e", 0.242, 0.5595, 0.2701], ["O", "4e", 0.3059, 0.1811, 0.4952], ["O", "4e", 0.5267, 0.1291, 0.8678], ["O", "4e", 0.4597, 0.5277, 0.7186], ["O", "4e", 0.4486, 0.7295, 0.5394]], "relaxed_in": "r²SCAN+U (U = 1 eV on Cr)", "starting_structure": "a calculated one from the Materials Project"}, "values": {"magnetic_order": "ferromagnetic", "kind_of_order_is_decided_in_this_method": false, "net_moment_μB_per_formula_unit": 4.0, "magnetisation_T": 0.22, "site_moments_μB": {"Cr": 3.15}, "list_of_orders": [{"order": "spins opposed in none of the Cr–Cr pairs at 5.16 Å, all at 5.91 Å and half at 7.01 Å", "energy_meV_per_magnetic_atom": -0.1}, {"order": "spins opposed in none of the Cr–Cr pairs at 5.16 Å, none at 5.91 Å and half at 7.01 Å", "energy_meV_per_magnetic_atom": -0.1}, {"order": "spins opposed in none of the Cr–Cr pairs at 5.16 Å, all at 5.91 Å and none at 7.01 Å", "energy_meV_per_magnetic_atom": 0.0}, {"order": "parallel spins", "energy_meV_per_magnetic_atom": 0}, {"order": "spins opposed in all of the Cr–Cr pairs at 5.16 Å, all at 5.91 Å and half at 7.01 Å", "energy_meV_per_magnetic_atom": 0.4}]}, "ground_state": {"method": "r²SCAN+U", "program": "dft", "energy_above_hull_meV_per_atom": 67}, "notes_on_the_results": {"notes": ["By their coarse meshes of k-points, the list's energies can be several meV off.", "The lowest orders that were compared lie within 1 meV per magnetic atom of each other, so in this method the crystal would order only below about 10 K, if at all, unless other pairs of spins couple more strongly.", "The crystal's relaxation moved far from the starting structure.", "The magnetic order is undecided, since the lowest states are too close to rank with confidence. One of them has opposed spins and no net moment, and the values are for another.", "This is the lowest state found from 14 collinear starts. The list's distances and energies, per Cr, are from rougher runs with fewer k-points, on the structure relaxed from parallel spins. The differences below zero are too small for those runs to tell, and the lowest had no final run. In the rougher runs, an opposed order at +0.6 meV per Cr has a gap in r²SCAN+U that is 0.06 eV wider than parallel spins'. The list leaves out further states, from 0.0 up.", "The electrons with a U may settle in several states, and this is the lowest that a search found in this cell."]}}